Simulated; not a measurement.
{"formula": "SrIrO3", "space_group": "R-3c", "property": "magnetic ground state among collinear orders", "method": {"name": "r²SCAN", "program": "The DFT code, and the DFT code for spin–orbit coupling, in r²SCAN's locally collinear form", "known_error": "On oxides and halides that come out as metals without a U in our tests, it told rightly whether a magnet has a net moment or is an antiferromagnet in 25 of 44, and gave moments to 32 of 38 that have no magnetic order. Its competing phases and elements may have used any of our builds. Put on one zero, their energies agreed within 0.13 meV per atom in nine of ten, but about one magnetic run in fifty ended in another state."}, "notes": ["The moments are spins alone, and a site's is that within a sphere whose radius is about 0.4 of its atom's shortest bond. That holds only a third to three quarters of a 4d or 5d ion's spin.", "The values with spin–orbit coupling rest on a further run, with no atom moved and the spins started along c. All the others leave it out.", "Without a U, r²SCAN can turn an insulating oxide or halide with moments into a metal.", "The magnetic orders were compared without spin–orbit coupling, which is strong on Ir, and can change which is lowest.", "r²SCAN can give a metal moments that are too large, or that the real one lacks, and can choose the wrong order."], "caution": "Some of these results are doubtful; see the notes after them.", "values": {"magnetic_order": "ferromagnetic", "kind_of_order_is_decided_in_this_method": true, "net_moment_μB_per_formula_unit": 1.0, "magnetisation_T": 0.19, "site_moments_μB": {"Ir": 0.47, "O": 0.11}, "spin_polarisation_at_fermi_level_percent": -90, "with_spin_orbit": {"sizes_of_spin_moments_μB": {"Ir": 0.26}, "net_spin_moment_μB_per_formula_unit": 0.55}, "without_it_on_the_same_k_points": {"sizes_of_spin_moments_μB": {"Ir": 0.47}, "net_spin_moment_μB_per_formula_unit": 1.0}, "list_of_orders_from_another_structure_or_filling": [{"order": "parallel spins", "energy_meV_per_magnetic_atom": 0}, {"order": "spins opposed in 1/3 of the Ir–Ir pairs at 3.95 Å and 2/3 at 5.58 Å (0.3 μB on Ir)", "energy_meV_per_magnetic_atom": 4.2}, {"order": "spins opposed in half of the Ir–Ir pairs at 3.95 Å and 2/3 at 5.58 Å", "energy_meV_per_magnetic_atom": 9.7}, {"order": "spins opposed in 2/3 of the Ir–Ir pairs at 3.95 Å and 2/3 at 5.58 Å (0.4 μB on Ir)", "energy_meV_per_magnetic_atom": 12.7}]}, "structure": {"cell": {"a": 5.671, "c": 13.229}, "sites": [["Sr", "6a", 0, 0, 0.25], ["Ir", "6b", 0, 0, 0], ["O", "18e", 0.4273, 0, 0.25]], "relaxed_in": "r²SCAN", "starting_structure": "a calculated one from the Alexandria database"}, "ground_state": {"method": "r²SCAN", "program": "The DFT code, and the DFT code for spin–orbit coupling, in r²SCAN's locally collinear form", "energy_above_hull_meV_per_atom": 57}, "notes_on_the_results": {"notes": ["By their coarse meshes of k-points, the list's energies can be several meV off.", "The runs in the list of orders had another structure, spin state or filling of the orbitals than the ground state, so their energies don't measure the coupling of its spins.", "The polarisation is averaged over about 0.1 eV, and is negative since it favours the minority spin.", "The crystal's relaxation began in space group I4/mcm with 10 atoms in the primitive cell, and didn't keep that symmetry.", "The crystal lies 57 meV per atom above another structure of this formula, one built by analogy with a form of CaIrO₃, in space group Cmcm.", "Another structure of this formula, one from the Materials Project in space group C2/c, lies 21 meV per atom below the crystal.", "The pairs that O bridges at over 140° are Ir–O–Ir at 3.95 Å (156°).", "This is the lowest state found from 11 collinear starts. The list's distances and energies, per Ir, are from rougher runs with fewer k-points, on the structure to which parallel spins first relaxed. With the two compared states relaxed and with the full k-points, the best other state of short period lies 48 meV per Ir higher. An order that turns over less often, as with two layers up and two down, or unevenly, as with one spin in four, lies closer to parallel spins, at +35 meV per Ir with the full k-points, but isn't counted as the best other state. The list leaves out further states, from +18.3 up.", "Parallel spins gain 43 meV per Ir on leaving the crystal's symmetry, under which the electrons share a degenerate level's orbitals equally. That comes from filling some of those orbitals rather than others, together with the distortion, and mostly from the filling if the atoms hardly move.", "Another order, which lay 4.2 meV per Ir above parallel spins in the rougher runs, has no final run on this state's structure. So their lead may be smaller.", "The majority spin has a gap of 1.02 eV, with the Fermi level within 0.05 eV of its lower edge.", "The run with the coupling was started afresh, and also from larger moments. The starts ended within 0.1 meV per atom of each other, and the first is given.", "With spin–orbit coupling, Ir's spin density can point many ways within each atom, and r²SCAN has no unique form for that. The run with it takes the locally collinear form, which follows the spin's direction at each point. The gap and Ir's spin can depend strongly on that choice, and on the code. The projected form, which is the DFT code's default and takes only the spin along one axis, tends to give narrower gaps, and the multicollinear form wider ones. None is known to be the most accurate.", "The integral of the spin density's size, whatever its direction, is 0.57 μB per formula unit with the coupling and 1.03 without it."]}}